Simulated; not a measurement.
{"title": "The binding of Zr–S pairs in Cu", "host": {"structure": "face-centred cubic", "space_group": "Fm-3m (225)", "sites_in_the_supercell": 108, "its_shortest_side_Å": 10.7}, "method": "Plane-wave PAW DFT in VASP 6.6.1, at 0 K and with no zero-point energy, in one periodic supercell of the ideal crystal. The learned potential PET-MAD proposed starts, and r²SCAN relaxed them. PBEsol and RPBE are single points on those structures, scaled to each one's own volume, and might themselves prefer others. All three share r²SCAN's corrections for a denser k-mesh and for elastic images. Relaxations were at a fixed lattice, at 420 eV on a 2×2×2 shifted mesh. The pairs' began shaken, and any symmetry that they nearly ended with was then made exact. The guests' values are from final single points at 500 eV, on a 4×4×4 shifted mesh, with Gaussian smearing of 0.2 eV extrapolated to none. The denser mesh is 6×6×6 shifted, with r²SCAN's density held, so VASP warns of its stress and forces, which aren't used. The potential relaxed 16 placings of the pair, and r²SCAN 3 of those: the nearest few, and the potential's lowest. So a lower form, or a bound one further apart, can have been missed. Sites are compared without the correction for images, with a replaced atom going to the bulk. No run with a guest had spin.", "definitions": "A binding energy is the total energy of the two lone guests' cells, less that of the pair's cell and the perfect one, so it's positive where they attract. It's corrected for each cell's elastic energy with its periodic images, by point dipoles in an anisotropic continuum, from r²SCAN's stresses and stiffness in all three methods. Each guest is on the site that r²SCAN found lowest for it alone, of those listed as tried, and may shift in a pair. Only the lowest place of each sort is given, and another, such as a second kind of void, can lie within 0.03 eV. The host lacks only the atoms that the guests replace. No further vacancy, antisite or third guest takes part, and nothing precipitates, though any of those may lie far lower. Spins are collinear, with no spin–orbit coupling. A relaxation volume is that by which the free crystal would swell, and a moment is that in the atom's own sphere. A guest's neighbours are the host's atoms up to 0.35 Å beyond its nearest. A lone guest's offset of under 0.1 Å from its site may only be left from a shaken start.", "lab_check": "Pairs of two substitutional guests narrowly missed one of our marks against measurements. For five first-neighbour pairs of In in Cu and Ag, measured by perturbed angular correlation (tabulated by Baumvol et al., Phys. Rev. B 22, 5115), r²SCAN's mean error is 0.032 eV, or 29% of their mean binding, where the mark was 30%. But its mean error in their differences is 78% of the mean difference, where the mark was 70%. The sign is right in those five, and in five of six others of In in Ag (measured by Sternik and Królas). The sixth, In–Mn, attracts in the lab, while r²SCAN finds next to no binding. No other host, and no non-metal guest, was checked.", "known_errors": "The cell's size is probably the largest error. Going from 108 to 256 atoms moved r²SCAN's binding energy of the closest pair by 0.004 eV (2%) for Al–Al in Cu and 0.005 (10%) for Cu–Cu in Al, but by 0.08 (48%) for Ti–O in Al, whose greatest fell by 0.06 (60%). So one of under about 0.1 eV may be the cell's, even where the methods agree. Relaxing at the coarser settings can leave 0.02 eV, which is 20% of a weak binding of 0.1 eV. In five cases, denser meshes moved r²SCAN's by up to 0.024 eV (at most 14% of a case's largest), and the other two methods', with the shared correction, by up to 0.04 (at most 42%). In two, a higher cutoff with harder datasets moved them by up to 0.008 eV (5%). Those tests moved a lone guest's relaxation volume by up to 1.3 Å³ (20%). A harder search with the same potential, from another seed, found no lower pair in 6 of 6 cases. All these tests were in Al or Cu, but for one of the self-consistent mesh in Mo. Halving the smearing moves a binding energy by 0.005 eV on average (5% of a weak one), and by up to 0.025. No second code has repeated these values.", "host's_volume_per_atom_Å³": {"r²SCAN": 11.39, "PBEsol": 11.31, "RPBE": 12.41}, "lone_guests_in_r²SCAN": {"Zr": {"site": "in place of Cu", "neighbours_Å": "12 Cu at 2.63", "off_its_site_Å": 0.0, "Bader_charge": 1.51, "relaxation_volume_Å³": 11.6, "principal_elastic_dipoles_eV": [11.8, 11.8, 11.8]}, "S": {"site": "in place of Cu", "other_sites_tried_eV_above_it": {"between the sites": 2.01}, "neighbours_Å": "2 Cu at 2.53, 1 Cu at 2.54, 2 Cu at 2.55, 2 Cu at 2.56, 2 Cu at 2.58, 1 Cu at 2.59, 2 Cu at 2.60", "off_its_site_Å": 0.05, "Bader_charge": -0.75, "relaxation_volume_Å³": 4.1, "principal_elastic_dipoles_eV": [4.2, 4.2, 4.2]}}, "pairs": [{"distance_Å": 2.56, "binding_energy_eV": {"r²SCAN": 0.501, "PBEsol": 0.466, "RPBE": 0.47}, "of_which_the_corrections_eV": {"for_images": 0.028, "to_the_densest_mesh": -0.027}, "r²SCAN": {"their_sites'_distance_Å": 2.53, "shared_neighbours": 0, "host's_largest_move_Å": 0.24, "Zr": {"neighbours_Å": "3 Cu at 2.63, 3 Cu at 2.64, 4 Cu at 2.71, 1 Cu at 2.77", "off_its_site_Å": 0.24, "Bader_charge": 1.56}, "S": {"neighbours_Å": "1 Cu at 2.32, 2 Cu at 2.43, 2 Cu at 2.47, 1 Cu at 2.50, 1 Cu at 2.57", "off_its_site_Å": 0.28, "Bader_charge": -0.85}}}, {"distance_Å": 3.15, "binding_energy_eV": {"r²SCAN": -0.092, "PBEsol": -0.097, "RPBE": -0.028}, "of_which_the_corrections_eV": {"for_images": 0.03, "to_the_densest_mesh": -0.016}, "r²SCAN": {"their_sites'_distance_Å": 3.57, "shared_neighbours": 4, "host's_largest_move_Å": 0.16, "Zr": {"neighbours_Å": "4 Cu at 2.63, 4 Cu at 2.64, 4 Cu at 2.66", "off_its_site_Å": 0.02, "Bader_charge": 1.5}, "S": {"neighbours_Å": "4 Cu at 2.36, 4 Cu at 2.62", "off_its_site_Å": 0.4, "Bader_charge": -0.76}}}, {"distance_Å": 4.57, "binding_energy_eV": {"r²SCAN": 0.038, "PBEsol": 0.043, "RPBE": 0.067}, "of_which_the_corrections_eV": {"for_images": 0.023, "to_the_densest_mesh": -0.014}, "r²SCAN": {"their_sites'_distance_Å": 4.37, "shared_neighbours": 2, "host's_largest_move_Å": 0.12, "Zr": {"neighbours_Å": "3 Cu at 2.62, 4 Cu at 2.63, 5 Cu at 2.64", "off_its_site_Å": 0.03, "Bader_charge": 1.51}, "S": {"neighbours_Å": "2 Cu at 2.44, 2 Cu at 2.49, 1 Cu at 2.50, 2 Cu at 2.58, 3 Cu at 2.64, 2 Cu at 2.66", "off_its_site_Å": 0.17, "Bader_charge": -0.75}}}], "greatest_binding_energy_of_these_eV": {"r²SCAN": 0.501, "PBEsol": 0.466, "RPBE": 0.47}, "the_methods'_agreement": {"the_closest_form": "attracts in r²SCAN, PBEsol and RPBE", "each_method's_lowest_form": "attracts in r²SCAN, PBEsol and RPBE", "methods_that_prefer_another_form_than_r²SCAN's_by_over_0.02_eV": "none"}, "pairing_constant": {"about": "The number of pairs over the product of the lone guests' numbers, all three counted per host atom, in a dilute solution at equilibrium. It's summed over the listed forms that bind, each by its number of orientations, and has no vibrational or magnetic entropy, so it's good only to an order of magnitude at best. It's less sure where a lone guest rattles on its site, as F does in Cu, whose 24 orientations could as well count as one. The guests may not move fast enough to reach it.", "log10_at_100_°C": {"r²SCAN": 7.8, "PBEsol": 7.4, "RPBE": 7.4}, "log10_at_400_°C": {"r²SCAN": 4.8, "PBEsol": 4.6, "RPBE": 4.6}}, "atoms_near_r²SCAN's_lowest_pair_Å": "Zr 0.00 0.00 0.00; S 1.78 -1.84 0.00; Cu 3.46 -3.45 0.00; Cu 1.61 -3.43 1.83; Cu 1.61 -3.43 -1.83; Cu 3.42 -1.61 1.83; Cu 3.42 -1.61 -1.83; Cu -0.20 -3.37 0.00; Cu 3.36 0.19 0.00; Cu 1.70 0.26 1.99; Cu 1.70 0.26 -1.99; Cu 1.68 2.03 0.00; Cu -0.26 -1.71 1.99; Cu -0.26 -1.71 -1.99; Cu -2.04 -1.68 0.00; Cu -1.99 0.16 1.83; Cu -0.16 1.99 1.83; Cu -1.99 0.16 -1.83; Cu -0.16 1.99 -1.83; Cu -1.96 1.96 0.00; Cu 1.60 -5.23 0.00", "run_times": ["a reference's energy against its size, by r²SCAN in VASP (1 atoms): 138 s on 32 vCPUs (AMD EPYC).", "a reference's energy against its size, by PBEsol in VASP (1 atoms): 50 s on 32 vCPUs (AMD EPYC).", "a reference's energy against its size, by RPBE in VASP (1 atoms): 55 s on 32 vCPUs (AMD EPYC).", "a relaxation by r²SCAN at the quick settings, in VASP, 10 runs (108 to 109 atoms): 539 to 5,120 s each on 32 vCPUs (AMD EPYC, Intel Xeon).", "the strained host, for its stiffness, by r²SCAN in VASP, 6 runs (1 atoms): 391 to 592 s each on 32 vCPUs (AMD EPYC).", "tests of the perfect cell for a distortion and a moment, by r²SCAN in VASP (108 atoms): 4,659 s on 32 vCPUs (AMD EPYC).", "a single point by r²SCAN at the final settings, and on a denser mesh with its density held, in VASP, 9 runs (108 to 109 atoms): 1,173 to 10,282 s each on 32 vCPUs (AMD EPYC, Intel Xeon).", "a search with the learned potential PET-MAD, 5 runs: 36 to 152 s each on 8 vCPUs (AMD EPYC, Intel Xeon).", "a single point by PBEsol at the final settings, in VASP, 6 runs (108 atoms): 366 to 2,247 s each on 32 vCPUs (AMD EPYC, Intel Xeon).", "a single point by RPBE at the final settings, in VASP, 6 runs (108 atoms): 449 to 3,473 s each on 32 vCPUs (AMD EPYC, Intel Xeon)."]}